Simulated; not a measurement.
{"formula": "ZrAg2", "space_group": "I4/mmm", "property": "Bader charges", "method": {"name": "r²SCAN, with Bader's analysis of the density", "program": "our DFT code", "known_error": "In our tests on over 100 crystals, our DFT code's and VASP's mean charges of an element differed by 0.01 e in the median, and by about 0.3 e at most, in perchlorates, where our DFT code's match a calculation with all the electrons."}, "notes": ["A Bader charge is not an oxidation state: in a salt it's usually smaller, and in an alloy it also counts how the atoms share the space.", "Our own script averages the atoms' charges, and gives any maximum of the density on a bond between two like atoms of a non-metal or metalloid to those atoms.", "Electrons between the atoms, as in an electride, count as an atom's unless the density has a maximum there.", "The remaining notes are on the crystal's structure and ground state.", "A real form can lie above another if it is made at high pressure or temperature. DFT can also misrank two forms, as r²SCAN puts rutile above anatase, and hcp Co above bcc.", "r²SCAN can give a metal moments that are too large, or that the real one lacks, and can choose the wrong order."], "caution": "The crystal's structure or ground state is in some doubt; see the notes after the results.", "values": {"mean_charges_e": {"Zr": 1.47, "Ag": -0.74}, "mean_basin_volumes_Å3": {"Zr": 15.6, "Ag": 20.6}}, "structure": {"cell": {"a": 3.537, "c": 9.062}, "sites": [["Zr", "2a", 0, 0, 0], ["Ag", "4e", 0, 0, 0.3276]], "relaxed_in": "r²SCAN", "starting_structure": "a calculated one from the Materials Project"}, "ground_state": {"method": "r²SCAN", "program": "our DFT code", "energy_above_hull_meV_per_atom": 37, "magnetic_order": "antiferromagnetic"}, "notes_on_the_results": {"notes": ["The remaining notes are on the crystal's structure and ground state.", "Another structure of this formula, one from Alexandria in space group P6/mmm, lies 17 meV per atom below the crystal."]}, "run_times": {"this_property": ["Our DFT code, r²SCAN single point with Bader charges (6 atoms, 2,000 k-points, spin-polarised): 33 s on 16 vCPUs (AMD EPYC)."]}}